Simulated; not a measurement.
{"step": "CHCH2CH2C* → CCH2CH2C* + H*", "face": "Ir(111)", "about": "Part of a network of reactions for the thermal atomic layer deposition of Ir on itself. The slab was cut from the crystal at rev-vdW-DF2's lattice (a = 3.859 Å), and is 11.1 Å thick, with its lowest 67% of atoms held. In rev-vdW-DF2's tests of this slab with Cl, CO and an adatom, a finer k-mesh than the energies' moved an energy of adsorption by up to 0.02 eV (1.0%), a wider cell (where the site was the same) by 0.05 eV (2.3%), and more held layers by 0.06 eV (2.9%), where the percentages are of those energies' mean size.", "method": "Plane-wave PAW DFT in our DFT code. rev-vdW-DF2 made the structures and vibrations, from starts that learned potentials proposed, and r²SCAN+rVV10, optB88-vdW and RPBE are single points on those structures. optB88-vdW is close kin to rev-vdW-DF2, so their agreement shows little, and RPBE has no dispersion, so it binds large fragments too weakly. A star marks what is adsorbed. Each fragment is alone in its cell on a clean face, where a film that grows is crowded and rough. Energies are electronic, with no zero-point energy unless they say so. The slab is Ir96, with its lowest 64 atoms held, in a cell of 1.03 nm² by 27.5 Å, with a dipole correction. Its k-mesh is 2×2 shifted for structures and 3×3 shifted for energies, which are extrapolated from a Gaussian smearing of 0.2 eV. Each energy had a search for lower electronic states. rev-vdW-DF2's also tested for a magnet, and the other methods have spin only where it found one. Wavenumbers are with the slab held still, so by the reduced mass the stretch of a bond to one of its atoms is too low, by up to about half where that atom is much the lighter. Reactants and products are each at their lowest found, and apart, from runs that aren't among those timed here. Atoms count as bonded within 1.22 times the sum of their covalent radii plus 0.1 Å, and hollows of different stacking aren't told apart.", "search": "The learned potential PET-MAD began 18 scans and 40 guesses with the bonds half made, and refined the lowest, which it also tried at 24 other places. Another learned potential climbed from 32 copies of the lowest tops. DFT tried 2 of the lowest paths, and a lower one may exist. Moves between sites and conformers are taken to be faster than the step. One calculator jumped between all these structures, which is the likely cause of any warning on its trajectory's energy.", "known_errors": ["Against 15 barriers of small molecules on Ru, Rh, Ir and NiAl, derived from measurements (three are those of functionals that match molecular beams, one of them RPBE), the mean absolute error was 0.41 eV (46% of the mean size) in rev-vdW-DF2, 0.50 (55%) in r²SCAN+rVV10, 0.35 (39%) in optB88-vdW and 0.16 (18%) in RPBE. On average rev-vdW-DF2 put the 7 from the gas 0.56 eV (77%) too low, the 5 splittings on the surface 0.29 eV (31%) too low and the 3 recombinations 0.28 eV (22%) too high. In rev-vdW-DF2, 29 differences between them of over 0.2 eV (0.87 on average) were 58% off, and 86% had the right sign. So rev-vdW-DF2 missed our pass mark (0.2 eV and 25%, with differences under 50% off and 85% right in sign). RPBE met it. Trends between faces are barely tested. No measured case had a halogen, a precursor or a large ligand, or was on Mo or a silicide.", "A random 162 steps were searched again on PET-MAD alone, about three times as hard and from another seed. In rev-vdW-DF2 its top was over 0.1 eV lower (about 14% of a typical barrier) in 24, and that much higher in 11. Only 10 of the lower ones were converged saddles that lead to the products, and those were at most 0.5 eV lower.", "As a test of the program alone, VASP made r²SCAN+rVV10 single points on the same structures for 1099 steps of smaller fragments without spin. Its barriers differed from our DFT code's by a mean 0.004 eV (0.6% of their mean size), and by at most 0.03."], "outcome": "The top is a saddle that was converged on DFT's forces, with a negative curvature along its mode. DFT relaxations from its two sides gave the structures before and after it. Those could stop at 0.05 eV/Å, so either may be a shelf and no true minimum.", "top_above_the_reactants_eV": {"rev-vdW-DF2": 0.01, "r²SCAN+rVV10": -0.04, "optB88-vdW": 0.09, "RPBE": 0.05, "range": "0.13 eV, of values near zero (0.13 eV without RPBE)"}, "reaction_energy_eV": {"rev-vdW-DF2": -0.63, "r²SCAN+rVV10": -0.7, "optB88-vdW": -0.57, "RPBE": -0.59, "range": "0.13 eV, 21% of their mean size (0.13 eV without RPBE)", "signs": "agree"}, "rates": {"about": "By transition-state theory, at kT/h over the highest in free energy of the top and the two sides, with no tunnelling, diffusion or count of equivalent paths. Where two fragments meet, a constant is per site, and is to be multiplied by both coverages. The adsorbate's atoms vibrate harmonically on a rigid slab, with imaginary modes and those under 50 cm⁻¹ raised to that, which understates the entropy of what is loosely bound.", "°C": [200, 300, 400], "forward": {"rev-vdW-DF2_zero_point_change_to_the_top_eV": -0.1, "rev-vdW-DF2_prefactor_over_the_top_at_300_°C_per_s": "5.1e+12", "log10_rate_constant_per_s": {"rev-vdW-DF2": [13.0, 13.1, 13.1], "r²SCAN+rVV10": [13.0, 13.1, 13.1], "optB88-vdW": [12.7, 12.7, 12.8], "RPBE": [13.0, 13.1, 13.1], "range": [0.3, 0.4, 0.3], "range_without_RPBE": [0.3, 0.4, 0.3]}}, "backward": {"rev-vdW-DF2_zero_point_change_to_the_top_eV": 0.01, "rev-vdW-DF2_prefactor_over_the_top_at_300_°C_per_s": "3.1e+12", "log10_rate_constant_per_s": {"rev-vdW-DF2": [4.9, 6.3, 7.3], "r²SCAN+rVV10": [4.2, 5.7, 6.8], "optB88-vdW": [5.3, 6.5, 7.4], "RPBE": [5.3, 6.7, 7.6], "range": [1.1, 1.0, 0.8], "range_without_RPBE": [1.1, 0.8, 0.6]}}}, "in_rev-vdW-DF2": {"apart": {"CHCH2CH2C*": "C to 3 Ir; C to 2 Ir", "CCH2CH2C*": "C to 3 Ir (×2)", "H*": "H to 1 Ir"}, "along_the_path": {"before": {"eV_against_the_top_on_the_structures_mesh": -0.02, "parting_C8–H9_Å": 1.11, "bonded": "C to 3 Ir; C to 2 Ir"}, "top": {"eV_against_the_top_on_the_structures_mesh": 0.0, "parting_C8–H9_Å": 1.31, "bonded": "C to 3 Ir (×2); H to 1 Ir"}, "after": {"eV_against_the_top_on_the_structures_mesh": -0.6, "parting_C8–H9_Å": 2.4, "bonded": "C to 3 Ir (×2); H to 1 Ir"}}, "at_the_top": {"bonds_to_the_slab_Å": {"C1–Ir(s)": [2.02, 2.02, 2.05], "C8–Ir(s)": [2.05, 2.06, 2.21], "H9–Ir(s)": [1.75]}, "own_bonds_Å": {"C1–C2": 1.5, "C2–H3": 1.1, "C2–H4": 1.1, "C2–C5": 1.56, "C5–H6": 1.1, "C5–H7": 1.1, "C5–C8": 1.54, "C8–H9": 1.31}, "bader_charge_e": -0.44, "bader_charges_e": {"C1": -0.36, "C2": 0.06, "H3": 0.04, "H4": 0.04, "C5": 0.06, "H6": 0.04, "H7": 0.03, "C8": -0.33, "H9": -0.0}, "work_function_eV": {"clean": 5.75, "with_it": 4.84}, "d_band_centre_of_the_bonded_atoms_when_clean_eV": -2.13, "largest_move_of_a_slab_atom_Å": 0.13, "wavenumbers_cm-1": "72 134 169 363 404 427 445 534 610 672 762 818 941 962 1035 1081 1130 1182 1212 1272 1399 1414 1787 2933 2942 2966 2984", "structure_Å": "C1 0.00 0.00 1.31; C2 -0.25 0.34 2.75; H3 -0.72 -0.51 3.28; H4 0.72 0.53 3.24; C5 -1.14 1.62 2.84; H6 -2.12 1.40 3.30; H7 -0.64 2.36 3.50; C8 -1.34 2.23 1.45; H9 -1.44 3.50 1.77; Ir(s) -1.38 -0.81 0.07; Ir(s) 1.43 -0.78 0.12; Ir(s) 0.06 1.63 0.07; Ir(s) -2.75 1.60 0.10; Ir(s) -1.33 3.97 0.09"}}, "notes": ["In r²SCAN+rVV10 the top lies below the reactants or the products, so the barrier is only the rise to the higher of those."], "doubts": ["Some of these results are doubtful; see the notes after them."], "notes_on_the_results": {"doubts": ["On a rigid slab the saddle has no imaginary mode, so its lowest one is left out of the rates."]}, "run_times": ["a search for a fragment's poses with the learned potential PET-MAD (105 atoms): 755 s on 16 vCPUs (AMD EPYC).", "a search for a step's saddles with the learned potential PET-MAD (105 atoms): 1,623 s on 16 vCPUs (AMD EPYC).", "rev-vdW-DF2 search for a saddle and its ends in our DFT code, with the learned potential PET-MAD choosing the steps (105 atoms): 2,152 s on 16 vCPUs (AMD EPYC).", "rev-vdW-DF2 relaxation of a slab in our DFT code (96 atoms): 58 s on 16 vCPUs (AMD EPYC).", "rev-vdW-DF2 single point on a slab in our DFT code, with a search for lower electronic states, 3 runs (96 to 105 atoms): 30 to 579 s each on 16 vCPUs (AMD EPYC).", "r²SCAN+rVV10 single point on a slab in our DFT code, with a search for lower electronic states, 2 runs (96 to 105 atoms): 206 to 232 s each on 16 vCPUs (AMD EPYC).", "optB88-vdW single point on a slab in our DFT code, with a search for lower electronic states, 2 runs (96 to 105 atoms): 52 to 106 s each on 16 vCPUs (AMD EPYC).", "RPBE single point on a slab in our DFT code, with a search for lower electronic states, 2 runs (96 to 105 atoms): 39 to 75 s each on 16 vCPUs (AMD EPYC).", "searches for saddles and their ends with a learned potential, and not DFT (105 atoms): 11 s on one shared H100.", "rev-vdW-DF2 force constants of an adsorbate by finite differences in our DFT code, 2 runs (105 atoms): 832 to 898 s each on 16 vCPUs (AMD EPYC)."]}